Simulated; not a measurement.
{"formula": "CaP", "space_group": "P-62m", "property": "orbital make-up of the electronic states", "method": {"name": "r²SCAN, with Löwdin's projections of the states", "program": "our DFT code", "known_error": "In our tests on 61 crystals, our DFT code and VASP agreed within 0.05 eV on a centre and 1 point on a share nine times in ten, but another choice of orbitals often changes a share by 10 to 60% of itself, and typically moves a centre by 0.1 eV, or by 0.3 for an early metal's d and 0.7 for a metal's p."}, "notes": ["Our DFT code projects the states on free atoms' orbitals, made orthogonal by Löwdin's method, and our own script averages over energy, so counts and shares are approximate.", "A shell's centre is the mean energy of the middle 80% of its filled states, over all its element's atoms, and its marks are the means around their 10% and 90% points. Its count includes its share of the bonds, so a formally empty shell has one too.", "Energies are from the valence-band top, and states are counted down to −17 eV. A shell may have gaps between its marks, so its centre is a mean and needn't be a level. Weight in a distant band can pull a mark far out, and the centre too.", "The shares of the highest filled and the lowest empty state are means over any states that are degenerate with them. Those within 0.3 eV can differ, since a flatter band nearby can outweigh that state.", "The rest of the states lies in shells that aren't named, such as most elements' outer s, or in no orbital, as between the atoms. Most metals' empty p shells aren't projected on, so their neighbours' counts and shares take in part of that weight.", "The empty d shell of Ca is projected on for the shares, and not for the counts.", "The d shell of Ca is wide enough to take in part of the neighbours' states, so its weight in the filled states can be too high."], "values": {"filled_shells": {"P 3p": {"electrons_per_atom": 4.5, "centre_eV": -2.57, "lower_mark_eV": -4.9, "upper_mark_eV": -0.9}}, "shares_within_0.3_eV_of_the_valence_band_top_percent": {"P 3p": 77, "Ca 3d": 21, "the rest": 2}, "shares_within_0.3_eV_of_the_conduction_band_bottom_percent": {"Ca 3d": 47, "P 3p": 32, "the rest": 21}, "shares_of_the_highest_filled_state_percent": {"P 3p": 81, "Ca 3d": 18, "the rest": 1}, "shares_of_the_lowest_empty_state_percent": {"P 3p": 39, "Ca 3d": 34, "the rest": 26}}, "structure": {"cell": {"a": 7.636, "c": 5.725}, "sites": [["Ca", "3f", 0.3083, 0, 0], ["Ca", "3g", 0.6428, 0, 0.5], ["P", "2e", 0, 0, 0.3042], ["P", "4h", "1/3", "2/3", 0.2008]], "relaxed_in": "r²SCAN", "starting_structure": "a calculated one from the Materials Project"}, "ground_state": {"method": "r²SCAN", "program": "our DFT code", "energy_above_hull_meV_per_atom": 0, "magnetic_order": "none"}, "notes_on_the_results": {"notes": ["The remaining notes are on the crystal's structure and ground state.", "At its size, the gap in r²SCAN is typically 20 to 40% too narrow, by our tests, and can be under half the real one."]}, "run_times": {"this_property": ["Our DFT code, r²SCAN single point with density of states, 2 runs (12 atoms, 5×5×5 k-mesh, 810-point k-mesh for the density of states): 11 to 27 s each on 16 vCPUs (AMD EPYC).", "Of these, the runs added for the analysis of the shells used 7.2 vCPU-minutes.", "Of these, the runs added for the analysis of the band edges used 2.9 vCPU-minutes."]}}